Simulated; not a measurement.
{"material": "Mo₂C on SiGe(110)", "family": "metallic compounds on silicon and germanium", "design": {"semiconductor": "SiGe", "face": "(110)", "contact": "Mo2C"}, "name": "Mo₂C on SiGe(110)", "semiconductor": "SiGe", "semiconductor_face": "(110)", "contact": "Mo2C", "contact_structure": "ζ-Fe₂N type", "contact_space_group": "Pbcn", "spin": "none, so any magnetic order is left out", "terminating_element": null, "segregated_element": null, "method": "Periodic cells of alternating semiconductor and contact, each with two interfaces and its own orientation of the contact, which takes the strain. The learned potential PET-MAD chose each cell's endings and arrangement. Our DFT code then relaxed all but the semiconductor's middle in r²SCAN (PAW, 480 eV). A barrier joins r²SCAN's Fermi level to the bulk's HSE06 band edges through the electrostatic potential in that middle, with spin–orbit coupling in the valence edge. It and the interface energy are means of the cell's two interfaces. The interface energy is against the bulk semiconductor and the strained contact, whose strain energy is the learned potential's, at the chemical potentials given, which are in the middle of any range that is left free, and against the pure element for any added atoms. That with no reservoir has each cell at the potentials that favour it least, of those that the two crystals allow. A relaxation has settled once its forces are under 0.12 eV/Å and the next step promises under 0.03 eV, or once they are under 0.35 eV/Å and two steps have gained under 0.03 eV.", "check_against_measurements": {"summary": "This method failed its comparison with measurements on such contacts. Against published barriers of 12 compound contacts on Si and Ge, half of them sputtered nitrides and most with one reading, it was 0.30 eV off (root mean square). The difference between two contacts was 0.36 eV off, which is worse than the 0.26 eV of predicting none, and had the right sign in only 7 of 18 pairs that differ by 0.2 eV or more. Three of the nitrides, including the worst miss, had an amorphous layer at the interface, which the calculation lacks, but it fails without them too. SiGe and interface energies are unchecked. So these values are this method's, and aren't known to be a real contact's.", "properties": {}}, "notes": ["every interface is clean and at 0 K; the search lets the outer 3 to 4 Å of each crystal mix, which for a reactive metal can take up most or all of the contact, as that may be only 11 Å thick", "the search is short and can miss the lowest arrangement, and the barriers have no image lowering or band bending", "the k-mesh is shifted to leave out the zone's centre, so states at a band's very edge aren't sampled; a negative barrier means that the Fermi level lies in the band, and its size is rough", "VASP supplied the band edges' small steps from the k-mesh to the true extrema, and the spin–orbit shift", "SiGe is an ordered crystal, which stands for the alloy with equal parts"], "electron_barrier_eV": 0.65, "hole_barrier_eV": 0.38, "hse06_band_gap_eV": 1.03, "interface_energy_J_per_m2": 1.09, "interface_energy_with_no_reservoir_J_per_m2": 1.21, "values_are": "means over the cells", "cells_without_a_result": 0, "barrier_standard_error_eV": 0.08, "barrier_standard_error_is": "from the 0.14 eV by which such a contact's cells usually scatter", "chemical_potentials_against_the_elements_eV": {"Si": 0.01, "Ge": 0.01, "Mo": -0.13, "C": -0.26}, "cells": [{"contact_face": "(001)", "contact_strains_percent": [5.8, -4.2], "area_angstrom2": 87.0, "formula": "C30Ge57Mo72Si59", "electron_barrier_eV": 0.54, "hole_barrier_eV": 0.5, "interface_energy_J_per_m2": 1.04, "k_mesh": [4, 2, 1], "largest_force_eV_per_angstrom": 0.092, "relaxation_settled": true, "thickest_mixed_layer_angstrom": 0.0, "contact_atoms": 102, "contact_atoms_over_3.6_angstrom_from_the_semiconductors": 70, "structure_from_the_learned_potential": {"lattice_angstrom": [[7.841, 0.0, 0.0], [0.0, 11.089, 0.0], [-0.904, -4.469, 42.891]], "species": ["Mo", "Mo", "Mo", "Mo", "Mo", "Mo", "C", "C", "C", "C", "C", "C", "Mo", "Mo", "Mo", "Mo", "Mo", "Mo", "Mo", "Mo", "Mo", "Mo", "Mo", "Mo", "Ge", "Si", "Si", "Si", "Si", "Si", "Si", "Ge", "Ge", "Ge", "Si", "Ge", "Ge", "Si", "Ge", "Si", "Ge", "Si", "Ge", "Si", "Si", "Si", "Si", "Ge", "Ge", "Ge", "Si", "Si", "Si", "Si", "Ge", "Ge", "Ge", "Ge", "Si", "Si", "Si", "Si", "Ge", "Ge", "Ge", "Ge", "Si", "Si", "Si", "Si", "Ge", "Ge", "Ge", "Ge", "Si", "Si", "Si", "Si", "Ge", "Ge", "Ge", "Ge", "Si", "Si", "Si", "Si", "Ge", "Ge", "Ge", "Ge", "Si", "Si", "Si", "Si", "Ge", "Ge", "Ge", "Ge", "Si", "Si", "Si", "Si", "Ge", "Ge", "Ge", "Ge", "Ge", "Ge", "Si", "Si", "Si", "Ge", "Ge", "Si", "Ge", "Si", "Ge", "Si", "Ge", "Si", "Ge", "Si", "Si", "Si", "Ge", "Ge", "Si", "Si", "Ge", "Ge", "Ge", "Ge", "Ge", "Ge", "Si", "Si", "Si", "Si", "Ge", "Si", "Mo", "Mo", "Mo", "Mo", "Mo", "Mo", "Mo", "Mo", "Mo", "Mo", "Mo", "Mo", "C", "C", "C", "C", "C", "C", "Mo", "Mo", "Mo", "Mo", "Mo", "Mo", "Mo", "Mo", "Mo", "Mo", "Mo", "Mo", "C", "C", "C", "C", "C", "C", "Mo", "Mo", "Mo", "Mo", "Mo", "Mo", "Mo", "Mo", "Mo", "Mo", "Mo", "Mo", "C", "C", "C", "C", "C", "C", "Mo", "Mo", "Mo", "Mo", "Mo", "Mo", "Mo", "Mo", "Mo", "Mo", "Mo", "Mo", "C", "C", "C", "C", "C", "C", "Mo", "Mo", "Mo", "Mo", "Mo", "Mo"], "cartesian_positions_angstrom": [[3.649, 5.202, -16.156], [0.987, 8.881, -16.14], [3.581, 10.792, -16.123], [0.98, 3.37, -16.111], [6.213, 7.081, -16.108], [6.19, 1.5, -16.103], [1.613, 10.741, -15.291], [4.224, 7.065, -15.252], [6.85, 3.346, -15.235], [5.506, 10.736, -15.247], [2.94, 3.388, -15.235], [0.319, 7.035, -15.235], [7.475, 10.7, -14.473], [2.255, 6.972, -14.449], [2.262, 1.522, -14.44], [7.497, 5.19, -14.391], [4.911, 3.347, -14.399], [4.814, 8.905, -14.408], [5.009, 6.105, -13.623], [2.3, 9.749, -13.629], [7.552, 2.328, -13.601], [2.326, 4.382, -13.574], [7.481, 8.081, -13.556], [4.853, 0.638, -13.536], [0.987, 0.419, -12.332], [3.161, 2.248, -12.2], [6.525, 10.118, -12.194], [1.67, 7.785, -12.124], [7.071, 6.134, -12.139], [5.412, 7.912, -11.888], [5.698, 2.421, -11.872], [0.475, 3.995, -11.825], [4.286, 4.452, -11.793], [4.001, 9.952, -11.733], [7.793, 11.133, -10.054], [2.092, 1.435, -9.948], [1.961, 6.89, -9.893], [7.831, 5.514, -9.864], [5.888, 1.417, -9.696], [3.916, 5.518, -9.698], [5.815, 6.939, -9.682], [3.961, 11.081, -9.628], [0.032, 9.749, -7.993], [1.942, 8.294, -7.922], [1.966, 2.755, -7.909], [5.885, 2.789, -7.783], [5.917, 8.364, -7.799], [0.004, 4.141, -7.856], [3.91, 4.137, -7.777], [3.909, 9.653, -7.762], [0.014, -0.024, -5.936], [0.014, 5.539, -5.893], [3.906, 0.007, -5.858], [3.914, 5.57, -5.863], [5.906, 6.931, -5.872], [5.894, 1.364, -5.864], [1.948, 6.951, -5.908], [1.947, 1.396, -5.907], [1.96, 2.772, -3.921], [1.96, 8.317, -3.921], [5.881, 2.772, -3.921], [5.881, 8.317, -3.921], [0.0, 9.703, -3.921], [0.0, 4.158, -3.921], [3.921, 9.703, -3.921], [3.921, 4.158, -3.921], [3.921, 5.545, -1.96], [3.921, 0.0, -1.96], [0.0, 5.545, -1.96], [0.0, 0.0, -1.96], [1.96, 1.386, -1.96], [1.96, 6.931, -1.96], [5.881, 1.386, -1.96], [5.881, 6.931, -1.96], [5.881, 8.317, 0.0], [5.881, 2.772, 0.0], [1.96, 8.317, 0.0], [1.96, 2.772, 0.0], [3.921, 4.158, 0.0], [3.921, 9.703, 0.0], [0.0, 4.158, 0.0], [0.0, 9.703, 0.0], [0.0, 0.0, 1.96], [0.0, 5.545, 1.96], [3.921, 0.0, 1.96], [3.921, 5.545, 1.96], [5.881, 6.931, 1.96], [5.881, 1.386, 1.96], [1.96, 6.931, 1.96], [1.96, 1.386, 1.96], [1.96, 2.772, 3.921], [1.96, 8.317, 3.921], [5.881, 2.772, 3.921], [5.881, 8.317, 3.921], [0.0, 9.703, 3.921], [0.0, 4.158, 3.921], [3.921, 9.703, 3.921], [3.921, 4.158, 3.921], [3.916, 5.544, 5.881], [3.917, 0.0, 5.879], [-0.003, 5.537, 5.9], [-0.002, -0.012, 5.907], [1.953, 1.386, 5.88], [1.954, 6.931, 5.877], [5.885, 1.378, 5.878], [5.884, 6.927, 5.887], [3.927, 9.691, 7.83], [3.924, 4.148, 7.836], [1.948, 8.317, 7.836], [5.882, 2.764, 7.838], [1.943, 2.772, 7.843], [7.825, 4.165, 7.886], [7.827, 9.705, 7.899], [5.883, 8.304, 7.859], [1.951, 6.876, 9.752], [3.935, 11.098, 9.772], [1.941, 1.327, 9.76], [3.942, 5.547, 9.788], [5.879, 1.415, 9.82], [7.814, 5.539, 9.885], [5.878, 6.968, 9.86], [7.806, 11.069, 9.91], [1.949, 8.303, 11.632], [1.973, 2.743, 11.65], [3.86, 9.72, 11.702], [3.882, 4.158, 11.714], [5.876, 2.803, 11.822], [5.838, 8.371, 11.865], [0.083, 4.187, 11.898], [0.057, 9.733, 11.949], [6.055, 1.251, 13.677], [2.108, 7.318, 13.784], [5.873, 6.953, 13.8], [2.103, 1.794, 13.824], [3.488, 10.786, 13.846], [3.469, 5.224, 13.858], [0.972, 5.142, 14.14], [1.048, 10.598, 14.198], [6.609, 3.586, 14.348], [6.603, 9.215, 14.423], [0.058, 7.223, 15.488], [0.067, 1.573, 15.528], [5.291, 5.3, 15.579], [2.74, 9.05, 15.601], [2.545, 3.598, 15.605], [5.247, 10.945, 15.622], [5.219, 8.147, 16.384], [2.703, 0.767, 16.392], [2.688, 6.309, 16.386], [5.285, 2.525, 16.416], [0.124, 4.433, 16.418], [0.069, 9.969, 16.434], [3.331, 2.588, 17.221], [0.722, 6.317, 17.222], [7.246, 2.562, 17.234], [4.628, 6.299, 17.231], [2.051, 10.0, 17.248], [5.942, 9.954, 17.287], [6.609, 6.317, 18.074], [4.003, 4.431, 18.08], [1.393, 8.137, 18.099], [1.369, 2.595, 18.103], [6.629, 0.724, 18.111], [3.998, 10.022, 18.136], [3.983, 1.655, 18.961], [6.592, 9.028, 18.993], [1.375, 5.365, 18.956], [1.381, 10.91, 18.979], [3.972, 7.209, 18.96], [6.584, 3.509, 18.958], [2.03, 1.67, 19.844], [4.638, 9.055, 19.856], [7.252, 5.362, 19.818], [5.95, 1.662, 19.842], [0.726, 9.057, 19.843], [3.339, 5.357, 19.829], [5.285, 10.906, 20.718], [0.062, 7.197, 20.699], [2.667, 3.51, 20.702], [2.671, 9.046, 20.717], [5.286, 5.358, 20.695], [0.059, 1.661, 20.708], [2.685, 0.739, 21.573], [5.3, 8.132, 21.579], [0.068, 4.435, 21.557], [5.298, 2.6, 21.569], [0.069, 9.985, 21.573], [2.682, 6.291, 21.562], [3.328, 2.585, 22.432], [5.943, 9.977, 22.443], [0.714, 6.277, 22.429], [2.022, 9.974, 22.445], [4.634, 6.277, 22.434], [7.248, 2.585, 22.439], [6.605, 0.742, 23.304], [1.376, 8.131, 23.308], [3.987, 4.439, 23.298], [3.992, 9.99, 23.313], [6.604, 6.289, 23.3], [1.378, 2.596, 23.304], [3.989, 1.66, 24.164], [6.593, 9.05, 24.175], [1.365, 5.351, 24.158], [1.364, 10.903, 24.17], [3.974, 7.208, 24.162], [6.586, 3.506, 24.168], [2.032, 1.669, 25.032], [4.65, 9.05, 25.038], [7.247, 5.354, 25.028], [5.951, 1.662, 25.042], [0.728, 9.06, 25.04], [3.329, 5.37, 25.029], [5.281, 10.903, 25.927], [0.054, 7.201, 25.883], [2.679, 3.517, 25.906], [2.689, 9.069, 25.913], [5.275, 5.343, 25.906], [0.062, 1.645, 25.908]]}, "structure_relaxed_in_r2scan": {"lattice_angstrom": [[7.841, 0.0, 0.0], [0.0, 11.089, 0.0], [-0.918, -4.47, 42.916]], "species": ["Mo", "Mo", "Mo", "Mo", "Mo", "Mo", "C", "C", "C", "C", "C", "C", "Mo", "Mo", "Mo", "Mo", "Mo", "Mo", "Mo", "Mo", "Mo", "Mo", "Mo", "Mo", "Ge", "Si", "Si", "Si", "Si", "Si", "Si", "Ge", "Ge", "Ge", "Si", "Ge", "Ge", "Si", "Ge", "Si", "Ge", "Si", "Ge", "Si", "Si", "Si", "Si", "Ge", "Ge", "Ge", "Si", "Si", "Si", "Si", "Ge", "Ge", "Ge", "Ge", "Si", "Si", "Si", "Si", "Ge", "Ge", "Ge", "Ge", "Si", "Si", "Si", "Si", "Ge", "Ge", "Ge", "Ge", "Si", "Si", "Si", "Si", "Ge", "Ge", "Ge", "Ge", "Si", "Si", "Si", "Si", "Ge", "Ge", "Ge", "Ge", "Si", "Si", "Si", "Si", "Ge", "Ge", "Ge", "Ge", "Si", "Si", "Si", "Si", "Ge", "Ge", "Ge", "Ge", "Ge", "Ge", "Si", "Si", "Si", "Ge", "Ge", "Si", "Ge", "Si", "Ge", "Si", "Ge", "Si", "Ge", "Si", "Si", "Si", "Ge", "Ge", "Si", "Si", "Ge", "Ge", "Ge", "Ge", "Ge", "Ge", "Si", "Si", "Si", "Si", "Ge", "Si", "Mo", "Mo", "Mo", "Mo", "Mo", "Mo", "Mo", "Mo", "Mo", "Mo", "Mo", "Mo", "C", "C", "C", "C", "C", "C", "Mo", "Mo", "Mo", "Mo", "Mo", "Mo", "Mo", "Mo", "Mo", "Mo", "Mo", "Mo", "C", "C", "C", "C", "C", "C", "Mo", "Mo", "Mo", "Mo", "Mo", "Mo", "Mo", "Mo", "Mo", "Mo", "Mo", "Mo", "C", "C", "C", "C", "C", "C", "Mo", "Mo", "Mo", "Mo", "Mo", "Mo", "Mo", "Mo", "Mo", "Mo", "Mo", "Mo", "C", "C", "C", "C", "C", "C", "Mo", "Mo", "Mo", "Mo", "Mo", "Mo"], "cartesian_positions_angstrom": [[3.658, 5.211, -16.147], [1.015, 8.895, -16.149], [3.591, 10.797, -16.112], [0.998, 3.407, -16.116], [6.226, 7.115, -16.126], [6.178, 1.519, -16.095], [1.629, 10.754, -15.279], [4.242, 7.069, -15.254], [6.859, 3.358, -15.236], [5.502, 10.737, -15.242], [2.95, 3.408, -15.225], [0.321, 7.053, -15.237], [7.478, 10.687, -14.471], [2.27, 6.982, -14.452], [2.287, 1.538, -14.424], [7.556, 5.181, -14.366], [4.922, 3.342, -14.358], [4.802, 8.895, -14.36], [5.067, 6.096, -13.675], [2.314, 9.735, -13.641], [7.551, 2.332, -13.621], [2.33, 4.393, -13.58], [7.503, 8.086, -13.559], [4.842, 0.626, -13.54], [0.986, 0.426, -12.352], [3.141, 2.212, -12.164], [6.56, 10.137, -12.171], [1.699, 7.746, -12.152], [7.104, 6.155, -12.147], [5.405, 7.881, -11.931], [5.691, 2.386, -11.901], [0.454, 3.979, -11.857], [4.257, 4.492, -11.84], [3.978, 9.99, -11.747], [7.777, 11.127, -10.034], [2.081, 1.409, -9.899], [1.966, 6.889, -9.9], [7.816, 5.516, -9.853], [5.878, 1.446, -9.702], [3.917, 5.489, -9.696], [5.78, 6.959, -9.691], [3.975, 11.077, -9.62], [0.014, 9.745, -7.979], [1.933, 8.294, -7.919], [1.964, 2.76, -7.883], [5.875, 2.788, -7.768], [5.91, 8.352, -7.781], [-0.007, 4.14, -7.846], [3.905, 4.135, -7.763], [3.906, 9.645, -7.76], [0.006, -0.024, -5.931], [0.015, 5.54, -5.888], [3.901, 0.004, -5.86], [3.909, 5.571, -5.86], [5.9, 6.922, -5.866], [5.886, 1.36, -5.858], [1.946, 6.954, -5.907], [1.939, 1.39, -5.899], [1.96, 2.772, -3.921], [1.96, 8.317, -3.921], [5.881, 2.772, -3.921], [5.881, 8.317, -3.921], [0.0, 9.703, -3.921], [0.0, 4.158, -3.921], [3.921, 9.703, -3.921], [3.921, 4.158, -3.921], [3.921, 5.545, -1.96], [3.921, 0.0, -1.96], [0.0, 5.545, -1.96], [0.0, 0.0, -1.96], [1.96, 1.386, -1.96], [1.96, 6.931, -1.96], [5.881, 1.386, -1.96], [5.881, 6.931, -1.96], [5.881, 8.317, 0.0], [5.881, 2.772, 0.0], [1.96, 8.317, 0.0], [1.96, 2.772, 0.0], [3.921, 4.158, 0.0], [3.921, 9.703, 0.0], [0.0, 4.158, 0.0], [0.0, 9.703, 0.0], [0.0, 0.0, 1.96], [0.0, 5.545, 1.96], [3.921, 0.0, 1.96], [3.921, 5.545, 1.96], [5.881, 6.931, 1.96], [5.881, 1.386, 1.96], [1.96, 6.931, 1.96], [1.96, 1.386, 1.96], [1.96, 2.772, 3.921], [1.96, 8.317, 3.921], [5.881, 2.772, 3.921], [5.881, 8.317, 3.921], [0.0, 9.703, 3.921], [0.0, 4.158, 3.921], [3.921, 9.703, 3.921], [3.921, 4.158, 3.921], [3.916, 5.541, 5.879], [3.918, -0.002, 5.877], [-0.003, 5.537, 5.894], [-0.002, -0.011, 5.901], [1.952, 1.383, 5.877], [1.953, 6.929, 5.875], [5.883, 1.376, 5.872], [5.882, 6.923, 5.878], [3.926, 9.686, 7.824], [3.921, 4.138, 7.827], [1.95, 8.316, 7.83], [5.883, 2.76, 7.825], [1.944, 2.767, 7.834], [7.827, 4.158, 7.871], [7.829, 9.701, 7.889], [5.885, 8.303, 7.839], [1.955, 6.875, 9.741], [3.926, 11.093, 9.757], [1.942, 1.331, 9.754], [3.932, 5.532, 9.77], [5.875, 1.395, 9.79], [7.825, 5.532, 9.857], [5.875, 6.934, 9.807], [7.814, 11.067, 9.89], [1.972, 8.275, 11.642], [2.0, 2.727, 11.661], [3.868, 9.724, 11.694], [3.893, 4.173, 11.719], [5.882, 2.775, 11.776], [5.829, 8.312, 11.804], [0.086, 4.157, 11.86], [0.043, 9.685, 11.922], [6.069, 1.274, 13.698], [2.122, 7.355, 13.832], [5.883, 6.975, 13.83], [2.134, 1.804, 13.858], [3.509, 10.724, 13.865], [3.461, 5.174, 13.888], [0.937, 5.158, 14.098], [1.036, 10.594, 14.187], [6.62, 3.603, 14.351], [6.607, 9.238, 14.41], [0.073, 7.241, 15.508], [0.071, 1.564, 15.55], [5.294, 5.317, 15.595], [2.761, 9.077, 15.635], [2.504, 3.618, 15.637], [5.266, 10.972, 15.627], [5.232, 8.142, 16.373], [2.699, 0.781, 16.383], [2.694, 6.326, 16.361], [5.29, 2.514, 16.406], [0.13, 4.459, 16.396], [0.077, 9.967, 16.425], [3.33, 2.597, 17.218], [0.726, 6.323, 17.222], [7.247, 2.576, 17.23], [4.628, 6.295, 17.234], [2.055, 10.014, 17.267], [5.949, 9.959, 17.284], [6.62, 6.354, 18.092], [3.969, 4.445, 18.082], [1.392, 8.143, 18.112], [1.366, 2.604, 18.116], [6.624, 0.733, 18.124], [4.006, 10.066, 18.136], [3.992, 1.665, 18.955], [6.579, 9.017, 18.989], [1.371, 5.356, 18.941], [1.377, 10.923, 18.993], [3.962, 7.228, 18.958], [6.576, 3.524, 18.959], [2.045, 1.702, 19.855], [4.649, 9.077, 19.853], [7.263, 5.39, 19.822], [5.969, 1.682, 19.846], [0.733, 9.077, 19.855], [3.351, 5.388, 19.832], [5.264, 10.922, 20.744], [0.043, 7.214, 20.729], [2.648, 3.533, 20.729], [2.678, 9.046, 20.749], [5.293, 5.36, 20.731], [0.066, 1.666, 20.734], [2.718, 0.755, 21.568], [5.309, 8.146, 21.587], [0.075, 4.444, 21.565], [5.301, 2.63, 21.567], [0.067, 10.006, 21.583], [2.68, 6.323, 21.563], [3.314, 2.591, 22.444], [5.924, 9.984, 22.458], [0.7, 6.28, 22.447], [2.007, 9.981, 22.46], [4.616, 6.283, 22.451], [7.234, 2.587, 22.461], [6.627, 0.748, 23.331], [1.394, 8.14, 23.346], [4.01, 4.449, 23.33], [3.98, 10.004, 23.342], [6.598, 6.312, 23.333], [1.377, 2.626, 23.34], [3.999, 1.664, 24.156], [6.588, 9.042, 24.176], [1.375, 5.356, 24.164], [1.337, 10.914, 24.185], [3.957, 7.219, 24.178], [6.56, 3.519, 24.175], [2.049, 1.683, 25.056], [4.656, 9.076, 25.07], [7.264, 5.366, 25.056], [5.961, 1.678, 25.074], [0.732, 9.079, 25.07], [3.343, 5.393, 25.065], [5.262, 10.912, 25.966], [0.026, 7.212, 25.913], [2.691, 3.531, 25.922], [2.687, 9.067, 25.964], [5.279, 5.334, 25.959], [0.049, 1.624, 25.946]]}}, {"contact_face": "(110)", "contact_strains_percent": [6.4, 2.1], "area_angstrom2": 43.5, "formula": "C12Ge24Mo28Si26", "electron_barrier_eV": 0.71, "hole_barrier_eV": 0.33, "interface_energy_J_per_m2": 1.02, "k_mesh": [6, 4, 1], "largest_force_eV_per_angstrom": 0.074, "relaxation_settled": true, "thickest_mixed_layer_angstrom": 0.0, "contact_atoms": 40, "contact_atoms_over_3.6_angstrom_from_the_semiconductors": 19, "structure_from_the_learned_potential": {"lattice_angstrom": [[0.0, 5.545, 0.0], [-7.841, 0.0, 0.0], [0.211, -2.169, 35.865]], "species": ["Mo", "C", "C", "Mo", "Mo", "Mo", "C", "C", "Mo", "Mo", "Mo", "Mo", "Si", "Si", "Ge", "Ge", "Ge", "Si", "Ge", "Si", "Si", "Si", "Ge", "Ge", "Si", "Si", "Ge", "Ge", "Si", "Si", "Ge", "Ge", "Si", "Si", "Ge", "Ge", "Si", "Si", "Ge", "Ge", "Si", "Si", "Ge", "Ge", "Si", "Si", "Ge", "Ge", "Si", "Si", "Ge", "Ge", "Si", "Si", "Ge", "Ge", "Ge", "Ge", "Si", "Si", "Si", "Si", "Mo", "Mo", "Mo", "Mo", "C", "C", "Mo", "Mo", "C", "Mo", "C", "Mo", "Mo", "Mo", "Mo", "Mo", "Mo", "Mo", "C", "C", "C", "C", "Mo", "Mo", "Mo", "Mo", "Mo", "Mo"], "cartesian_positions_angstrom": [[-2.04, 0.272, -15.337], [-3.988, 1.128, -15.364], [-0.063, 1.13, -15.354], [-5.957, 2.007, -15.284], [-4.799, 4.728, -14.506], [-0.842, 3.01, -14.492], [-2.749, 3.994, -14.414], [-6.712, 3.825, -14.391], [-3.474, 2.126, -13.568], [-7.482, 0.128, -13.56], [-2.474, 5.072, -12.689], [-6.457, 2.708, -12.536], [-5.166, 0.586, -12.516], [-1.215, 1.789, -12.24], [-4.364, 3.742, -11.552], [-0.381, 4.21, -11.443], [-5.999, 1.488, -10.005], [-3.954, 5.593, -9.955], [-1.9, 1.369, -9.858], [-7.834, 5.541, -9.534], [-5.85, 2.751, -7.906], [-1.983, 2.792, -7.896], [-3.93, 4.206, -7.918], [-7.817, 4.094, -7.707], [-3.92, -0.01, -5.902], [0.001, 0.025, -5.842], [-5.858, 1.392, -5.904], [-1.978, 1.401, -5.911], [-1.96, 2.772, -3.921], [-5.881, 2.772, -3.921], [-3.921, 4.158, -3.921], [0.0, 4.158, -3.921], [0.0, 0.0, -1.96], [-3.921, 0.0, -1.96], [-1.96, 1.386, -1.96], [-5.881, 1.386, -1.96], [-5.881, 2.772, 0.0], [-1.96, 2.772, 0.0], [0.0, 4.158, 0.0], [-3.921, 4.158, 0.0], [-3.921, 0.0, 1.96], [0.0, 0.0, 1.96], [-5.881, 1.386, 1.96], [-1.96, 1.386, 1.96], [-1.96, 2.772, 3.921], [-5.881, 2.772, 3.921], [-3.921, 4.158, 3.921], [0.0, 4.158, 3.921], [0.005, -0.019, 5.932], [-3.928, -0.009, 5.911], [-1.96, 1.363, 5.861], [-5.885, 1.362, 5.841], [-1.954, 2.874, 7.712], [-5.876, 2.768, 7.753], [-3.958, 4.178, 7.897], [-7.814, 4.163, 7.944], [-5.6, 1.398, 9.705], [-1.818, 1.709, 9.74], [-4.215, 4.81, 10.275], [-0.168, 4.399, 10.44], [-7.416, 1.121, 11.218], [-3.5, 2.499, 11.243], [-5.982, 3.395, 11.565], [-2.166, 0.043, 11.566], [-1.076, 2.789, 12.34], [-4.945, 0.723, 12.414], [-5.708, 4.457, 13.338], [-1.79, 4.564, 13.365], [-7.635, 5.372, 13.373], [-3.715, 3.664, 13.445], [-0.599, 1.733, 14.192], [-6.483, 2.604, 14.186], [-4.525, 1.742, 14.234], [-2.546, 0.88, 14.193], [-5.26, -0.054, 15.138], [-1.307, 3.521, 15.13], [-4.01, 2.72, 16.038], [-0.081, 0.749, 16.021], [-2.807, 5.439, 16.911], [-6.729, 3.572, 16.91], [-0.843, 4.502, 16.941], [-4.766, 4.519, 16.95], [-3.524, 1.716, 17.809], [-7.444, 1.75, 17.798], [-1.567, 2.668, 17.83], [-5.481, 0.798, 17.854], [-0.366, -0.032, 18.727], [-4.303, 3.5, 18.732], [-6.958, 2.676, 19.629], [-3.026, 0.785, 19.633]]}, "structure_relaxed_in_r2scan": {"lattice_angstrom": [[0.0, 5.545, 0.0], [-7.841, 0.0, 0.0], [0.313, -2.157, 35.87]], "species": ["Mo", "C", "C", "Mo", "Mo", "Mo", "C", "C", "Mo", "Mo", "Mo", "Mo", "Si", "Si", "Ge", "Ge", "Ge", "Si", "Ge", "Si", "Si", "Si", "Ge", "Ge", "Si", "Si", "Ge", "Ge", "Si", "Si", "Ge", "Ge", "Si", "Si", "Ge", "Ge", "Si", "Si", "Ge", "Ge", "Si", "Si", "Ge", "Ge", "Si", "Si", "Ge", "Ge", "Si", "Si", "Ge", "Ge", "Si", "Si", "Ge", "Ge", "Ge", "Ge", "Si", "Si", "Si", "Si", "Mo", "Mo", "Mo", "Mo", "C", "C", "Mo", "Mo", "C", "Mo", "C", "Mo", "Mo", "Mo", "Mo", "Mo", "Mo", "Mo", "C", "C", "C", "C", "Mo", "Mo", "Mo", "Mo", "Mo", "Mo"], "cartesian_positions_angstrom": [[-2.05, 0.282, -15.348], [-3.967, 1.144, -15.355], [-0.018, 1.101, -15.365], [-5.92, 2.048, -15.303], [-4.787, 4.623, -14.392], [-0.789, 2.941, -14.461], [-2.685, 3.994, -14.434], [-6.737, 3.836, -14.387], [-3.41, 2.195, -13.586], [-7.437, 0.164, -13.561], [-2.468, 5.142, -12.713], [-6.447, 2.714, -12.512], [-5.072, 0.645, -12.52], [-1.134, 1.831, -12.176], [-4.345, 3.802, -11.608], [-0.379, 4.245, -11.464], [-6.008, 1.519, -10.014], [-3.977, 5.605, -9.932], [-1.912, 1.375, -9.852], [-7.835, 5.537, -9.544], [-5.849, 2.747, -7.897], [-1.985, 2.801, -7.889], [-3.936, 4.211, -7.907], [-7.814, 4.098, -7.708], [-3.92, -0.007, -5.894], [-0.001, 0.022, -5.841], [-5.861, 1.389, -5.902], [-1.982, 1.4, -5.909], [-1.96, 2.772, -3.921], [-5.881, 2.772, -3.921], [-3.921, 4.158, -3.921], [0.0, 4.158, -3.921], [0.0, 0.0, -1.96], [-3.921, 0.0, -1.96], [-1.96, 1.386, -1.96], [-5.881, 1.386, -1.96], [-5.881, 2.772, 0.0], [-1.96, 2.772, 0.0], [0.0, 4.158, 0.0], [-3.921, 4.158, 0.0], [-3.921, 0.0, 1.96], [0.0, 0.0, 1.96], [-5.881, 1.386, 1.96], [-1.96, 1.386, 1.96], [-1.96, 2.772, 3.921], [-5.881, 2.772, 3.921], [-3.921, 4.158, 3.921], [0.0, 4.158, 3.921], [-0.01, -0.02, 5.929], [-3.933, 0.003, 5.888], [-1.967, 1.365, 5.86], [-5.9, 1.356, 5.834], [-1.942, 2.834, 7.737], [-5.868, 2.797, 7.707], [-3.943, 4.185, 7.856], [-7.831, 4.173, 7.947], [-5.55, 1.483, 9.679], [-1.829, 1.601, 9.752], [-4.332, 4.89, 10.163], [-0.098, 4.464, 10.423], [-7.415, 1.206, 11.059], [-3.46, 2.594, 11.2], [-5.928, 3.414, 11.575], [-2.29, -0.011, 11.603], [-1.016, 2.73, 12.346], [-4.889, 0.721, 12.407], [-5.698, 4.477, 13.327], [-1.718, 4.531, 13.349], [-7.66, 5.478, 13.225], [-3.683, 3.638, 13.435], [-0.543, 1.749, 14.169], [-6.4, 2.656, 14.291], [-4.484, 1.706, 14.233], [-2.483, 0.848, 14.225], [-5.268, -0.074, 15.125], [-1.304, 3.525, 15.124], [-3.929, 2.702, 16.032], [-0.01, 0.782, 15.998], [-2.746, 5.477, 16.865], [-6.65, 3.542, 16.862], [-0.753, 4.513, 16.913], [-4.654, 4.52, 16.946], [-3.472, 1.734, 17.839], [-7.382, 1.736, 17.823], [-1.466, 2.67, 17.828], [-5.391, 0.793, 17.87], [-0.305, -0.07, 18.727], [-4.25, 3.52, 18.771], [-6.774, 2.685, 19.624], [-2.851, 0.819, 19.625]]}}, {"contact_face": "(100)", "contact_strains_percent": [6.4, -2.8], "area_angstrom2": 65.2, "formula": "C20Ge39Mo47Si41", "electron_barrier_eV": 0.71, "hole_barrier_eV": 0.32, "interface_energy_J_per_m2": 1.2, "k_mesh": [6, 2, 1], "largest_force_eV_per_angstrom": 0.065, "relaxation_settled": true, "thickest_mixed_layer_angstrom": 0.5, "contact_atoms": 67, "contact_atoms_over_3.6_angstrom_from_the_semiconductors": 40, "structure_from_the_learned_potential": {"lattice_angstrom": [[0.0, 5.545, 0.0], [-11.762, 0.0, 0.0], [2.162, 1.063, 39.312]], "species": ["Mo", "Mo", "Mo", "Mo", "Mo", "Mo", "Mo", "Mo", "C", "C", "C", "C", "Mo", "Mo", "Mo", "Mo", "Mo", "Mo", "Mo", "Mo", "Si", "Ge", "Si", "Si", "Ge", "Si", "Ge", "Si", "Ge", "Ge", "Si", "Ge", "Si", "Si", "Ge", "Si", "Si", "Ge", "Ge", "Si", "Si", "Si", "Ge", "Ge", "Ge", "Si", "Si", "Si", "Ge", "Ge", "Ge", "Si", "Si", "Si", "Ge", "Ge", "Ge", "Si", "Si", "Si", "Ge", "Ge", "Ge", "Si", "Si", "Si", "Ge", "Ge", "Ge", "Si", "Si", "Si", "Ge", "Ge", "Ge", "Si", "Si", "Si", "Ge", "Ge", "Ge", "Ge", "Si", "Si", "Ge", "Ge", "Si", "Si", "Ge", "Ge", "Si", "Si", "Ge", "Ge", "Si", "Ge", "Ge", "Si", "Si", "Mo", "Mo", "Mo", "Mo", "Mo", "Mo", "Mo", "Si", "C", "C", "C", "C", "Mo", "Mo", "Mo", "Mo", "Mo", "Mo", "Mo", "Mo", "C", "C", "C", "C", "Mo", "Mo", "Mo", "Mo", "Mo", "Mo", "Mo", "Mo", "C", "C", "C", "C", "Mo", "Mo", "Mo", "Mo", "Mo", "Mo", "Mo", "Mo", "C", "C", "C", "C"], "cartesian_positions_angstrom": [[-9.07, 1.904, -16.179], [-4.648, 4.733, -16.145], [-10.568, 4.642, -16.147], [-0.207, 1.849, -16.24], [-3.18, 1.901, -16.124], [-1.733, 4.574, -16.185], [-7.581, 4.609, -16.087], [-6.171, 1.825, -16.054], [-4.689, 2.872, -15.019], [-9.075, 0.087, -15.004], [-10.568, 2.857, -15.005], [-3.115, 0.132, -14.978], [-0.595, 3.252, -13.899], [-3.286, 3.897, -13.852], [-1.316, 0.534, -13.866], [-7.488, 0.895, -13.825], [-10.358, 1.151, -13.817], [-6.132, 3.803, -13.785], [-9.208, 3.859, -13.782], [-4.549, 1.119, -13.754], [-2.391, 2.08, -12.282], [-11.166, 4.875, -12.236], [-8.891, 2.095, -11.971], [-6.315, 2.072, -11.933], [-4.578, 4.859, -11.904], [-1.834, 4.498, -11.875], [-7.675, 4.439, -11.778], [-11.707, 5.587, -9.968], [-2.001, 1.385, -9.951], [-9.699, 1.383, -9.784], [-3.976, 5.559, -9.723], [-5.911, 1.399, -9.655], [-7.8, 5.487, -9.632], [-1.947, 2.772, -7.958], [0.005, 4.187, -7.968], [-9.804, 2.782, -7.856], [-5.886, 2.795, -7.761], [-3.91, 4.133, -7.823], [-7.846, 4.118, -7.722], [-0.012, -0.023, -5.93], [-7.858, 0.031, -5.843], [-3.885, 0.004, -5.881], [-1.936, 1.418, -5.932], [-9.833, 1.393, -5.89], [-5.862, 1.362, -5.853], [-9.802, 2.772, -3.921], [-5.881, 2.772, -3.921], [-1.96, 2.772, -3.921], [0.0, 4.158, -3.921], [-7.841, 4.158, -3.921], [-3.921, 4.158, -3.921], [-7.841, 0.0, -1.96], [-3.921, 0.0, -1.96], [0.0, 0.0, -1.96], [-9.802, 1.386, -1.96], [-5.881, 1.386, -1.96], [-1.96, 1.386, -1.96], [-5.881, 2.772, 0.0], [-1.96, 2.772, 0.0], [-9.802, 2.772, 0.0], [-7.841, 4.158, 0.0], [-3.921, 4.158, 0.0], [0.0, 4.158, 0.0], [-3.921, 0.0, 1.96], [0.0, 0.0, 1.96], [-7.841, 0.0, 1.96], [-5.881, 1.386, 1.96], [-1.96, 1.386, 1.96], [-9.802, 1.386, 1.96], [-1.96, 2.772, 3.921], [-9.802, 2.772, 3.921], [-5.881, 2.772, 3.921], [-3.921, 4.158, 3.921], [0.0, 4.158, 3.921], [-7.841, 4.158, 3.921], [0.024, -0.018, 5.908], [-7.878, -0.011, 5.897], [-3.921, 0.03, 5.843], [-1.937, 1.376, 5.874], [-9.807, 1.414, 5.941], [-5.908, 1.37, 5.859], [-3.934, 4.141, 7.739], [-5.896, 2.804, 7.768], [-1.971, 2.8, 7.804], [-7.855, 4.158, 7.877], [-11.753, 4.136, 7.889], [-9.796, 2.728, 8.004], [-3.944, 5.527, 9.651], [-5.833, 1.433, 9.676], [-2.024, 1.395, 9.711], [-7.753, 5.552, 9.828], [-0.077, 5.549, 9.831], [-9.801, 1.305, 10.013], [-4.206, 4.647, 11.855], [-5.662, 2.357, 11.903], [-6.978, 4.623, 11.929], [-0.717, 4.702, 11.969], [-2.245, 2.042, 12.001], [-9.562, 1.661, 12.44], [-7.536, 2.659, 13.606], [-3.929, 2.839, 13.724], [-5.358, 0.466, 13.767], [-2.432, 0.162, 13.757], [-0.921, 2.968, 13.847], [-8.403, 5.472, 13.877], [-11.142, 0.142, 13.918], [-10.119, 3.308, 14.167], [-6.994, 1.1, 14.93], [-2.481, 3.853, 14.921], [-0.941, 1.086, 14.95], [-8.296, 3.82, 15.131], [-4.002, 4.879, 16.033], [-5.416, 2.039, 16.094], [-11.315, 2.097, 16.211], [-2.47, 2.013, 16.099], [-9.836, 4.817, 16.255], [-1.052, 4.825, 16.162], [-6.907, 4.925, 16.221], [-8.373, 2.063, 16.248], [-3.982, 1.116, 17.282], [-9.849, 1.114, 17.388], [-5.425, 3.87, 17.258], [-11.344, 3.896, 17.388], [-6.935, 2.909, 18.442], [-1.088, 2.876, 18.452], [-2.484, 0.115, 18.416], [-8.308, 0.142, 18.486], [-3.999, 2.93, 18.474], [-9.884, 2.917, 18.556], [-5.387, 0.13, 18.499], [-11.323, 0.161, 18.531], [-2.515, 3.888, 19.647], [-8.352, 3.881, 19.662], [-6.867, 1.118, 19.662], [-1.087, 1.102, 19.661], [-4.008, 4.871, 20.805], [-9.872, 4.837, 20.798], [-5.384, 2.111, 20.805], [-11.308, 2.055, 20.789], [-6.939, 4.869, 20.868], [-1.091, 4.859, 20.845], [-2.464, 2.119, 20.874], [-8.315, 2.079, 20.846], [-3.99, 1.121, 21.996], [-9.861, 1.087, 21.942], [-5.407, 3.899, 22.004], [-11.325, 3.852, 21.934]]}, "structure_relaxed_in_r2scan": {"lattice_angstrom": [[0.0, 5.545, 0.0], [-11.762, 0.0, 0.0], [2.165, 1.136, 39.256]], "species": ["Mo", "Mo", "Mo", "Mo", "Mo", "Mo", "Mo", "Mo", "C", "C", "C", "C", "Mo", "Mo", "Mo", "Mo", "Mo", "Mo", "Mo", "Mo", "Si", "Ge", "Si", "Si", "Ge", "Si", "Ge", "Si", "Ge", "Ge", "Si", "Ge", "Si", "Si", "Ge", "Si", "Si", "Ge", "Ge", "Si", "Si", "Si", "Ge", "Ge", "Ge", "Si", "Si", "Si", "Ge", "Ge", "Ge", "Si", "Si", "Si", "Ge", "Ge", "Ge", "Si", "Si", "Si", "Ge", "Ge", "Ge", "Si", "Si", "Si", "Ge", "Ge", "Ge", "Si", "Si", "Si", "Ge", "Ge", "Ge", "Si", "Si", "Si", "Ge", "Ge", "Ge", "Ge", "Si", "Si", "Ge", "Ge", "Si", "Si", "Ge", "Ge", "Si", "Si", "Ge", "Ge", "Si", "Ge", "Ge", "Si", "Si", "Mo", "Mo", "Mo", "Mo", "Mo", "Mo", "Mo", "Si", "C", "C", "C", "C", "Mo", "Mo", "Mo", "Mo", "Mo", "Mo", "Mo", "Mo", "C", "C", "C", "C", "Mo", "Mo", "Mo", "Mo", "Mo", "Mo", "Mo", "Mo", "C", "C", "C", "C", "Mo", "Mo", "Mo", "Mo", "Mo", "Mo", "Mo", "Mo", "C", "C", "C", "C"], "cartesian_positions_angstrom": [[-9.098, 1.824, -16.179], [-4.621, 4.64, -16.155], [-10.527, 4.553, -16.177], [-0.252, 1.769, -16.159], [-3.203, 1.803, -16.18], [-1.694, 4.539, -16.154], [-7.561, 4.58, -16.048], [-6.154, 1.799, -16.041], [-4.631, 2.812, -14.982], [-9.104, 0.019, -14.969], [-10.559, 2.814, -14.987], [-3.124, 0.079, -14.981], [-0.642, 3.251, -13.916], [-3.278, 3.888, -13.816], [-1.286, 0.523, -13.866], [-7.522, 0.826, -13.798], [-10.386, 1.106, -13.799], [-6.158, 3.647, -13.787], [-9.195, 3.771, -13.754], [-4.535, 1.07, -13.753], [-2.357, 2.033, -12.235], [-11.172, 4.813, -12.197], [-8.968, 1.991, -11.98], [-6.184, 1.94, -11.951], [-4.635, 4.804, -11.908], [-1.851, 4.437, -11.809], [-7.671, 4.517, -11.824], [-11.733, 5.569, -9.942], [-2.014, 1.39, -9.898], [-9.7, 1.366, -9.759], [-3.995, 5.536, -9.721], [-5.928, 1.398, -9.631], [-7.799, 5.462, -9.622], [-1.957, 2.783, -7.914], [0.0, 4.183, -7.939], [-9.805, 2.778, -7.837], [-5.89, 2.794, -7.738], [-3.92, 4.134, -7.804], [-7.851, 4.109, -7.711], [-0.011, -0.019, -5.917], [-7.859, 0.03, -5.842], [-3.896, 0.006, -5.873], [-1.944, 1.409, -5.917], [-9.835, 1.389, -5.88], [-5.869, 1.36, -5.842], [-9.802, 2.772, -3.921], [-5.881, 2.772, -3.921], [-1.96, 2.772, -3.921], [0.0, 4.158, -3.921], [-7.841, 4.158, -3.921], [-3.921, 4.158, -3.921], [-7.841, 0.0, -1.96], [-3.921, 0.0, -1.96], [0.0, 0.0, -1.96], [-9.802, 1.386, -1.96], [-5.881, 1.386, -1.96], [-1.96, 1.386, -1.96], [-5.881, 2.772, 0.0], [-1.96, 2.772, 0.0], [-9.802, 2.772, 0.0], [-7.841, 4.158, 0.0], [-3.921, 4.158, 0.0], [0.0, 4.158, 0.0], [-3.921, 0.0, 1.96], [0.0, 0.0, 1.96], [-7.841, 0.0, 1.96], [-5.881, 1.386, 1.96], [-1.96, 1.386, 1.96], [-9.802, 1.386, 1.96], [-1.96, 2.772, 3.921], [-9.802, 2.772, 3.921], [-5.881, 2.772, 3.921], [-3.921, 4.158, 3.921], [0.0, 4.158, 3.921], [-7.841, 4.158, 3.921], [0.02, -0.013, 5.898], [-7.874, -0.007, 5.894], [-3.922, 0.031, 5.837], [-1.942, 1.374, 5.866], [-9.808, 1.414, 5.93], [-5.908, 1.37, 5.857], [-3.929, 4.144, 7.729], [-5.888, 2.809, 7.76], [-1.974, 2.796, 7.788], [-7.85, 4.157, 7.868], [-11.764, 4.142, 7.872], [-9.799, 2.744, 7.97], [-3.942, 5.527, 9.635], [-5.819, 1.45, 9.685], [-2.035, 1.419, 9.72], [-7.736, 5.557, 9.812], [-0.087, 5.548, 9.809], [-9.806, 1.314, 9.966], [-4.119, 4.644, 11.843], [-5.672, 2.346, 11.903], [-7.004, 4.622, 11.927], [-0.658, 4.699, 11.971], [-2.264, 2.096, 12.002], [-9.534, 1.605, 12.375], [-7.56, 2.633, 13.581], [-3.938, 2.928, 13.734], [-5.37, 0.511, 13.733], [-2.383, 0.199, 13.721], [-0.943, 2.988, 13.86], [-8.412, 5.436, 13.867], [-11.091, 0.222, 13.922], [-10.109, 3.294, 14.068], [-6.982, 1.07, 14.919], [-2.442, 3.903, 14.923], [-0.978, 1.126, 14.956], [-8.285, 3.802, 15.131], [-3.998, 4.822, 16.019], [-5.402, 2.046, 16.078], [-11.269, 2.062, 16.176], [-2.442, 2.067, 16.162], [-9.819, 4.831, 16.211], [-1.032, 4.884, 16.165], [-6.908, 4.894, 16.201], [-8.346, 2.023, 16.235], [-3.991, 1.116, 17.25], [-9.839, 1.094, 17.363], [-5.398, 3.866, 17.264], [-11.289, 3.89, 17.328], [-6.926, 2.9, 18.424], [-1.063, 2.926, 18.419], [-2.472, 0.149, 18.37], [-8.299, 0.129, 18.462], [-3.993, 2.931, 18.478], [-9.864, 2.909, 18.531], [-5.378, 0.149, 18.49], [-11.314, 0.147, 18.508], [-2.494, 3.906, 19.621], [-8.318, 3.872, 19.65], [-6.874, 1.114, 19.646], [-1.075, 1.131, 19.629], [-4.004, 4.864, 20.771], [-9.874, 4.837, 20.745], [-5.36, 2.097, 20.766], [-11.276, 2.082, 20.737], [-6.932, 4.86, 20.877], [-1.068, 4.86, 20.804], [-2.445, 2.114, 20.855], [-8.312, 2.065, 20.828], [-3.976, 1.131, 21.97], [-9.862, 1.09, 21.921], [-5.396, 3.901, 21.986], [-11.298, 3.87, 21.918]]}}], "notes_on_the_results": {"notes": ["the search could add or remove atoms at the chemical potentials given, as if from a reservoir, and the interface energy includes what that gained; had the two crystals been their only source, with pure elements left over, the same cells would give 1.21 J/m², or less if those elements reacted in turn"]}, "run_times": ["structure search with the learned potential PET-MAD, 3 runs (90 to 218 atoms): 332 to 1,336 s each on 16 vCPUs (AMD EPYC, Intel Xeon).", "r²SCAN relaxation in our DFT code, 3 runs (90 to 218 atoms): 91 to 397 s each on 16 vCPUs (AMD EPYC).", "r²SCAN single point in our DFT code (218 atoms): 284 s on 60 vCPUs (AMD EPYC).", "r²SCAN single point in our DFT code, 2 runs (90 to 147 atoms): 74 to 106 s each on 16 vCPUs (AMD EPYC)."]}